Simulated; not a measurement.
{"material": "amorphous La₀.₈Zn₀.₂O₁.₄ on GaN", "family": "amorphous insulators on GaN and silicon carbide", "design": {"channel": "GaN", "host": "La", "guest": "Zn", "share": 0.2, "nitrogen": 0}, "what": "one cell of amorphous La₀.₈Zn₀.₂O₁.₄", "formula": "La32Zn8O56", "method": "Quenched from the melt with the learned potential PET-MAD, which also gave the vibrations, and relaxed with its cell in r²SCAN (our DFT code). The gap with vibrations is from one snapshot, so its difference from the gap at rest is noisy. A gap is at Γ. It passes over one filled level for every 20 anions, and up to as many empty ones that are spread over fewer than ten atoms. The optical permittivity is from r²SCAN in VASP.", "check_against_measurements": {"summary": "Barriers for holes were compared with 18 photoemission values from three groups, mostly of simple oxides on GaN. A change of insulator within one group's values was 0.63 eV off, against 1.03 eV for predicting no change, but among the metal oxides alone it was hardly better than predicting no change. Barriers for electrons failed the same check (1.6 eV off, no better than no change), and oxynitrides, the interface's own dipole and the other properties are unchecked.", "properties": {"barrier for holes": {"bar": "missed, with an error in a change of 0.63 eV, where 0.5 was allowed and predicting no change gives 1.03", "least_change_taken_as_resolved": "0.65 eV"}}, "failed": {"barrier for electrons": "an error in a change of 1.63 eV, against a bar of 0.50 and 1.60 for predicting no change"}}, "known_limit": "Against 12 measured cases on GaN and SiC, ten of this method's conduction edges were within about 0.8 eV, as often high as low. MgO's was about 3 eV too low, and that of an oxide of Al and Ti 1.5 eV too high. So a change in the barrier for electrons between insulators was no better than predicting none.", "caveats": ["By our own rule, a cell is partly crystallised if its cations' strongest Bragg peak is over half a perfect crystal's. Glassy ones have 0.15 to 0.4 of it, and some lie between.", "The hybrid's gaps of these glasses can miss those of real films by about 2 eV either way. Silica's is 9.9 eV against a measured 8.9 (Afanas'ev and Stesmans, 2000), and MgO's barriers on GaN are 2.3 eV for holes and 0.1 for electrons, against a measured 1.2 and 2.8 (Supardan and colleagues, 2019)."], "quench_ps": 13.8, "partly_crystallised": false, "density_g_cm3": 6.08, "optical_permittivity_zz": 4.195, "gap_ev": {"r2scan": 3.191, "hse06": 4.185, "dielectric_dependent_pbe0": 4.824, "dielectric_dependent_pbe0_with_vibrations": 4.826}, "cations": {"La": {"anions_around": 6.594, "median_bond_angstrom": 2.482}, "Zn": {"anions_around": 3.5, "median_bond_angstrom": 1.927}}, "largest_force_left_ev_angstrom": 0.026, "structure_from_learned_potential": {"lattice_angstrom": [[11.667, 0.0, 0.0], [0.0, 11.667, 0.0], [0.0, 0.0, 11.667]], "sites_fractional": [["La", 0.3104, 0.6379, 0.8749], ["La", 0.6588, 0.081, 0.8699], ["O", 0.0612, 0.6301, 0.3288], ["La", 0.152, 0.4463, 0.6651], ["O", 0.2666, 0.6254, 0.6486], ["O", 0.5588, 0.1624, 0.7092], ["O", 0.2583, 0.8005, 0.3032], ["La", 0.627, 0.5008, 0.9401], ["O", 0.8962, 0.7772, 0.813], ["La", 0.4213, 0.3504, 0.0841], ["O", 0.7141, 0.1876, 0.1588], ["O", 0.2875, 0.8325, 0.8099], ["La", 0.3663, 0.9812, 0.3879], ["Zn", 0.0779, 0.9479, 0.5074], ["O", 0.0499, 0.4464, 0.4805], ["O", 0.0091, 0.0553, 0.4071], ["O", 0.2825, 0.4259, 0.8499], ["O", 0.5318, 0.5169, 0.1221], ["O", 0.2609, 0.4389, 0.1279], ["Zn", 0.2714, 0.1352, 0.167], ["La", 0.1482, 0.3469, 0.9765], ["O", 0.8382, 0.4074, 0.5844], ["La", 0.9591, 0.1756, 0.8005], ["O", 0.3643, 0.9848, 0.1517], ["La", 0.7043, 0.3227, 0.7048], ["O", 0.5785, 0.7514, 0.2173], ["La", 0.8391, 0.9453, 0.6511], ["O", 0.7837, 0.4798, 0.0543], ["O", 0.4153, 0.1427, 0.487], ["Zn", 0.1783, 0.0881, 0.6455], ["La", 0.4133, 0.6307, 0.2441], ["La", 0.9621, 0.2667, 0.4892], ["La", 0.5489, 0.0871, 0.1547], ["La", 0.0075, 0.8053, 0.2501], ["O", 0.7687, 0.5145, 0.3536], ["O", 0.0045, 0.5991, 0.6626], ["O", 0.4079, 0.2204, 0.2347], ["La", 0.4583, 0.5542, 0.5912], ["O", 0.4709, 0.6749, 0.4385], ["O", 0.5791, 0.3932, 0.5446], ["O", 0.4717, 0.9845, 0.9141], ["La", 0.5402, 0.8178, 0.0272], ["La", 0.3925, 0.2682, 0.7685], ["La", 0.9436, 0.5777, 0.9519], ["O", 0.0979, 0.2344, 0.6459], ["O", 0.0108, 0.3957, 0.8231], ["O", 0.6943, 0.7117, 0.9721], ["La", 0.6122, 0.1153, 0.5142], ["O", 0.0368, 0.9875, 0.6838], ["O", 0.2434, 0.9604, 0.5453], ["O", 0.298, 0.0911, 0.7604], ["O", 0.5301, 0.328, 0.904], ["O", 0.2951, 0.5151, 0.3718], ["La", 0.6414, 0.8133, 0.4148], ["La", 0.8589, 0.2953, 0.0841], ["Zn", 0.0591, 0.0549, 0.1051], ["O", 0.1203, 0.6398, 0.883], ["O", 0.3575, 0.7296, 0.0629], ["O", 0.1748, 0.2694, 0.379], ["O", 0.2994, 0.199, 0.0054], ["O", 0.7554, 0.9763, 0.476], ["La", 0.2129, 0.6841, 0.4572], ["La", 0.9047, 0.612, 0.4789], ["La", 0.4279, 0.9378, 0.7013], ["La", 0.3558, 0.3139, 0.4214], ["Zn", 0.9071, 0.4798, 0.7173], ["O", 0.9216, 0.9758, 0.1611], ["O", 0.8322, 0.7567, 0.3248], ["O", 0.7844, 0.2552, 0.8807], ["O", 0.5164, 0.6181, 0.7852], ["O", 0.0251, 0.1762, 0.9946], ["O", 0.5003, 0.9181, 0.5221], ["O", 0.9184, 0.7107, 0.0989], ["O", 0.8154, 0.1584, 0.652], ["O", 0.6474, 0.9127, 0.7447], ["La", 0.8529, 0.8774, 0.9921], ["La", 0.1094, 0.4428, 0.2769], ["La", 0.276, 0.999, 0.9405], ["Zn", 0.0997, 0.1499, 0.2934], ["O", 0.6753, 0.9608, 0.0426], ["O", 0.7498, 0.7292, 0.5684], ["O", 0.771, 0.5191, 0.8014], ["O", 0.0155, 0.4398, 0.0872], ["O", 0.3405, 0.3843, 0.6121], ["O", 0.0429, 0.7877, 0.5172], ["La", 0.0839, 0.7724, 0.7315], ["La", 0.8207, 0.0802, 0.3039], ["O", 0.956, 0.2477, 0.2681], ["La", 0.7036, 0.7141, 0.7555], ["Zn", 0.2644, 0.8441, 0.1441], ["La", 0.7444, 0.6243, 0.1939], ["Zn", 0.7097, 0.3924, 0.4392], ["O", 0.1322, 0.9052, 0.0619], ["O", 0.75, 0.2321, 0.4215], ["O", 0.8457, 0.0162, 0.852], ["O", 0.5816, 0.0135, 0.3212]]}, "structure_after_r2scan": {"lattice_angstrom": [[12.021, -0.127, -0.315], [-0.127, 11.49, -0.008], [-0.315, -0.008, 11.605]], "sites_fractional": [["La", 0.319, 0.6343, 0.8966], ["La", 0.6531, 0.1184, 0.8974], ["O", 0.0535, 0.6385, 0.3416], ["La", 0.1578, 0.4338, 0.6551], ["O", 0.2799, 0.6217, 0.6601], ["O", 0.5741, 0.1855, 0.7118], ["O", 0.2533, 0.7898, 0.3044], ["La", 0.6454, 0.4672, 0.9356], ["O", 0.9079, 0.7734, 0.8163], ["La", 0.4104, 0.3753, 0.067], ["O", 0.7136, 0.1748, 0.1331], ["O", 0.2661, 0.8337, 0.8287], ["La", 0.3874, 0.9444, 0.4005], ["Zn", 0.1085, 0.944, 0.5289], ["O", 0.0628, 0.422, 0.468], ["O", 0.0468, 0.0076, 0.3872], ["O", 0.3018, 0.4171, 0.865], ["O", 0.4983, 0.5563, 0.0302], ["O", 0.2696, 0.485, 0.1337], ["Zn", 0.2932, 0.1672, 0.1868], ["La", 0.144, 0.3654, 0.9744], ["O", 0.8362, 0.4387, 0.5721], ["La", 0.9328, 0.1885, 0.7952], ["O", 0.3505, 0.0098, 0.1919], ["La", 0.6939, 0.3598, 0.674], ["O", 0.5776, 0.7331, 0.2194], ["La", 0.8668, 0.9193, 0.6372], ["O", 0.7887, 0.4812, 0.0694], ["O", 0.4199, 0.1279, 0.472], ["Zn", 0.1626, 0.1123, 0.6821], ["La", 0.3974, 0.6449, 0.2419], ["La", 0.9251, 0.2783, 0.4882], ["La", 0.5386, 0.0888, 0.1549], ["La", 0.0119, 0.8248, 0.2596], ["O", 0.7597, 0.5251, 0.3451], ["O", 0.0283, 0.5879, 0.6489], ["O", 0.4443, 0.2542, 0.2266], ["La", 0.4452, 0.5571, 0.5776], ["O", 0.4591, 0.7143, 0.4383], ["O", 0.5601, 0.3923, 0.4952], ["O", 0.4667, 0.0001, 0.9345], ["La", 0.5425, 0.803, 0.0111], ["La", 0.4054, 0.2671, 0.7677], ["La", 0.943, 0.5873, 0.9634], ["O", 0.0727, 0.2354, 0.6388], ["O", 0.0159, 0.3876, 0.8164], ["O", 0.7117, 0.7091, 0.9643], ["La", 0.6206, 0.1117, 0.5226], ["O", 0.0523, 0.9885, 0.6902], ["O", 0.2641, 0.8921, 0.5488], ["O", 0.2987, 0.0927, 0.7602], ["O", 0.5323, 0.2922, 0.9358], ["O", 0.3014, 0.5243, 0.3928], ["La", 0.6452, 0.8119, 0.4174], ["La", 0.8654, 0.2978, 0.0971], ["Zn", 0.0408, 0.06, 0.0825], ["O", 0.1286, 0.6149, 0.8967], ["O", 0.3532, 0.7636, 0.0706], ["O", 0.2055, 0.2467, 0.2948], ["O", 0.2764, 0.208, 0.0231], ["O", 0.7703, 0.985, 0.4787], ["La", 0.2048, 0.6954, 0.476], ["La", 0.9039, 0.6211, 0.476], ["La", 0.4098, 0.907, 0.7114], ["La", 0.3791, 0.3074, 0.4154], ["Zn", 0.9212, 0.4857, 0.7167], ["O", 0.9178, 0.9846, 0.1516], ["O", 0.8328, 0.7771, 0.3269], ["O", 0.7774, 0.2764, 0.8873], ["O", 0.574, 0.5118, 0.7336], ["O", 0.0132, 0.191, 0.9943], ["O", 0.536, 0.9254, 0.5591], ["O", 0.9232, 0.7267, 0.1014], ["O", 0.8136, 0.1984, 0.6361], ["O", 0.5099, 0.7594, 0.8046], ["La", 0.841, 0.881, 0.9813], ["La", 0.1259, 0.4583, 0.2803], ["La", 0.2792, 0.0068, 0.9505], ["Zn", 0.0847, 0.1472, 0.3184], ["O", 0.6741, 0.9518, 0.0404], ["O", 0.7614, 0.7422, 0.58], ["O", 0.7987, 0.5247, 0.8088], ["O", 0.0204, 0.4399, 0.0983], ["O", 0.342, 0.3729, 0.6069], ["O", 0.0254, 0.7962, 0.5392], ["La", 0.091, 0.7608, 0.7488], ["La", 0.8025, 0.0627, 0.2895], ["O", 0.9455, 0.225, 0.2831], ["La", 0.6942, 0.6918, 0.7586], ["Zn", 0.2608, 0.8626, 0.1576], ["La", 0.7507, 0.6454, 0.1874], ["Zn", 0.6863, 0.3924, 0.3963], ["O", 0.1349, 0.9324, 0.0771], ["O", 0.7328, 0.2336, 0.3979], ["O", 0.8067, 0.0125, 0.8195], ["O", 0.5878, 0.9975, 0.3202]]}, "run_times": ["r²SCAN and HSE06 on the channel's crystal in our DFT code (4 atoms): 11 s on 16 vCPUs (Intel Xeon).", "melt, quench and vibrations of the glass with PET-MAD, 6 runs (96 atoms): 1,725 to 1,817 s each on 4 vCPUs (AMD EPYC).", "r²SCAN relaxation of the glass in our DFT code, 6 runs (96 atoms): 185 to 885 s each on 16 vCPUs (AMD EPYC).", "levels of the glass in our DFT code, once with HSE06 and twice with dielectric-dependent PBE0, 6 runs (96 atoms): 302 to 584 s each on 16 vCPUs (AMD EPYC, Intel Xeon).", "melt and quench of the insulator on the channel with PET-MAD, 10 runs (273 atoms): 921 to 1,652 s each on 16 vCPUs (AMD EPYC, Intel Xeon).", "r²SCAN relaxation of the stack in our DFT code, 10 runs (363 atoms): 417 to 1,070 s each on 16 vCPUs (AMD EPYC, Intel Xeon)."]}